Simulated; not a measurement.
{"film": "Ru", "face": "Ru(0001)", "precursor": "[RuCl2(CO)3]2", "co_reactants": ["O3"], "about": "A calculated cycle of thermal atomic layer deposition (ALD), in growth on one face of the film itself, so it says nothing of nucleation on another material. Its values are calculated, and use a measurement only where they say so. The precursor and the process may never have been tried, and volatility wasn't calculated. * marks an adsorbed species, (g) a gas and (s) a solid. Formulas show which atoms are joined, and no multiple bonds.", "caveat": "In rev-vdW-DF2's tests of this slab with Cl, CO and an adatom, a finer k-mesh than the energies' moved an energy of adsorption by up to 0.01 eV (0.5%), a wider cell (where the site was the same) by 0.01 eV (0.6%), and more held layers by 0.07 eV (3.3%), where the percentages are of those energies' mean size.", "series": ["Thermal ALD on Ru(0001) with O3, in which the metal's precursor changes", "Thermal ALD on Ru(0001) from [RuCl2(CO)3]2, in which the co-reactant changes", "Thermal ALD from [RuCl2(CO)3]2 and O3, in which the film or its face changes"], "conditions": "[RuCl2(CO)3]2 at 10 Pa for 2 s, then O3 at 100 Pa for 10 s, each followed by 5 s in vacuum. Single RuCl2(CO)3 units are in equilibrium with larger molecules, which are taken to land as such units with no barrier.", "method": {"slab": "The slab was cut from the crystal at rev-vdW-DF2's lattice (a = 2.711, c = 4.276 Å), and is 6.4 Å thick, with its lowest 50% of atoms held.", "dft": "Plane-wave PAW DFT in our DFT code. Each adsorbed fragment and each step was calculated alone on a slab about 11 to 14 Å wide. Learned potentials proposed poses and paths, and rev-vdW-DF2 gave the structures and the adsorbates' harmonic vibrations. r²SCAN+rVV10, optB88-vdW and RPBE are single points on those. optB88-vdW is close kin to rev-vdW-DF2, so their agreement shows little. RPBE has no dispersion, and can leave a molecule unbound on those structures, which acts as a false barrier to its landing, so its kinetics means little for bulky precursors.", "network": "The steps were listed by rule: the loss of each ligand, the scissions of small fragments, chosen transfers of H and of ligands, and the ways to volatile products. A step outside that list may be faster. A metal complex or silane that any of our cycles doses is taken only in the pose in which it lands, even where a step makes it on the face. Some have a form that is lower by 0.2 to about 2 eV, so such a step can be far too slow. No step here joins C* to C2*, which can matter. ", "rates": "Harmonic transition-state theory, on the adsorbates' own modes less a saddle's lowest, with those under 50 cm⁻¹ raised to that, and ideal gases with their full entropy. There's no tunnelling, and equivalent paths count once. Diffusion and a molecule's landing in its adsorbed state are assumed to have no barrier. An atom joins or leaves a solid, with no barrier, as a bare adatom. On a flat face a lone one usually lies well above the solid, so the last ligand may leave more easily at a real step or island. A metal atom can also do so with one of the face's O, as at a kink, and in a further run with one halogen. Either can give etching, which may or may not be real. Where DFT's layers of a compound film's own elements, or of Al or Zn, gather into islands, atoms also pass straight between those and the solids, which can speed etching as well as growth, though a step's values are a lone adatom's. Other atoms first have to leave theirs.", "simulation": "Our own mean-field rate equations, with 15 sites a nm² and nothing fitted to measurements, ran from the clean face for up to 100 cycles. Residues can go on building up for thousands, so even a growth that isn't marked as still changing may later fall, or stop. By-products never return, one with a metal, Si or B but no C or H leaves no faster than its vapour pressure in that functional allows (where it isn't also a reactant, and the calculated solids and 100 Pa of O2 can make it up; RPBE's is often many powers of ten above the others', and can give false etching), and the face keeps its structure. In a cycle, residues stay on top and block the face, and a solid that their chemical potentials favour is only noted. The precursor was also run by itself, on the steps that all its cycles on this face share, and once more with its metal's carbides, nitrides, oxides and phosphides free to grow and one atomic layer of the film within reach. Any carbon of its own can also become graphite, with no barrier, in a third such run, and in no other. In those three its own O, and its N except on a nitride, are crowded as its other fragments are. No other solid has a surface of its own, so the model can miss the growth of an oxide that ends a real window. The cycles ended sooner only where they repeated exactly, or were very slow to integrate. Any others are marked as still changing if their deposit varied by over 5% plus 0.005 atoms a nm² in the last 30, unless they swing. A swing's mean can depend on the time steps. Bare foreign adatoms that are under 1e-20 a site name no solid, unless the face also holds islands of them, or bare carbon chains. A gas whose solids weren't calculated is assumed to have another halide's vapour pressure: RuCl3 takes RuI3's. In rev-vdW-DF2 at 300 °C, 37 pairs of one metal's like chlorides, bromides and iodides, of which at least one was under 100 Pa, differed by a mean 0.8 powers of ten (6% of the free energy of vaporisation), and Mo's and Rh's fluorides by up to 4.", "crowding": "A fragment's binding weakens as in DFT's layers of it, or of one with the same two or more atoms other than H, and steeply beyond the densest, which a small cell can make too sharp for a large ligand. Any other, and NH3, is raised by the layer's spreading pressure times its van der Waals footprint, and if it's volatile by at most its binding. Any attraction in DFT's layers is left out, unless single atoms gather into islands. A gas with a calculated vapour pressure counts as volatile above 1e-4 Pa, a sharp switch that can itself start or stop the growth. Only this cycle's own layers lend their curves, so another cycle on this face may crowd the same fragment differently. A molecule that may lie on top of the layer takes almost no room, so one that evaporates slowly can pile up past a layer. A metal complex's saddle is raised as its reactants are, and any other by the mean of its two sides. There are no hydrogen bonds between unlike species, so NH3 and H2O are hindered too much. In 5678 of our rev-vdW-DF2 calculations of a fragment or a saddle in a layer of another, made after this rule was chosen, the mean rise was 0.52 eV, and 0.80 eV by this rule, whose mean error was 0.50 eV (77% of the rises' mean size). 40% of those layers were of O, CO, Cl or F, and 75% on pure metals. A full layer can jam, since a step's products need their whole size in it, which can give a false lack of growth. Growth can be very sensitive to those sizes: making one residue 7% smaller cut one cycle's a hundredfold, and giving fragments that differ only in H their own sizes, in place of one, moved some onsets by over 200 K, in several functionals alike. The model also assumes that H crowds only H, that bare metal atoms crowd only each other, that a co-reactant's own O, N, halogen, Si, B, Al or Zn species crowd only each other (but for O beside a halide or oxide precursor), and that all the rest crowd each other. In DFT's layers those groups do crowd each other. The assumption stands in for a real layer's defects and for reactions on top of it, so the groups' amounts can add up to more than a real face holds. One further run has a single group."}, "checks_against_measurements": ["This model missed our pass mark against published processes (70% of each outcome right, and temperatures within 50 K, better than guessing their median and 75% in order). So did an earlier version, whose cases guided its changes. It ran at its own doses, on flat faces, and is fitted to no case, but wasn't built blind to any. Growth counted, self-limited or not, at any temperature that the paper tried, unless one foreign solid stayed favoured. The figures are rev-vdW-DF2's. Its new cases are too few for a pass. Of 6 processes that grew the metal, it grew it in 3, but all of those are just old cases with one more dose. In 6 that grew an oxide or a nitride, it grew no metal, but nothing else either. For 7 precursors, its temperatures of decomposition were a mean 219 K from the published ones (42% of the absolute temperature; +162 K with its sign), or 120 K (23%; +40 K) if their carbon can become graphite, against 85 K for guessing their median. Many of the published ones are only upper bounds, and one is disputed. On the old cases, which are no test of the changes, it grew the metal in 19 of the 24 that did (RPBE in 4, and rev-vdW-DF2 in 2 if every adsorbate crowds every other), and wrongly in 3 of the 11 that didn't. It was off by 78 K (16%; +58 K) in 18 lowest reported temperatures of growth, against 47 K for guessing, and by 267 K (50%; +255 K) in 8 of decomposition, or 126 K (24%; +37 K) with graphite, against 86 K. Temperatures outside 50 to 650 °C count as those ends, and without graphite 9 of the 15 precursors didn't decompose below 650 °C. Most of the processes that grew the metal burn the ligands of Ru, Rh or Ir, and none confirms the model's growth from a chloride, or of a silicide or an aluminide.", "Against the tabulated enthalpies of 26 whole reactions of 12 precursors (halides, carbonyls and RuO₄), for each molecule of precursor, the mean absolute error was 1.57 eV (47% of the mean size) in rev-vdW-DF2, 1.59 (47%) in r²SCAN+rVV10, 1.94 (57%) in optB88-vdW and 1.76 (52%) in RPBE. Every one was too far uphill in every method, so the methods' spread doesn't show this error. VASP repeated three of them in all but RPBE, and was a further 0.05 to 0.36 eV uphill (2% to 13% of the error). In rev-vdW-DF2, 93 differences between them of over 0.3 eV (5.1 on average) were 15% off, and 95% had the right sign. So rev-vdW-DF2 missed our pass mark (0.5 eV and 15%). For 3 that burn two precursors' ligands, the mean absolute error was 5.53 eV (8.9% of the mean size) in rev-vdW-DF2, 4.46 (7.1%) in r²SCAN+rVV10, 5.67 (9.1%) in optB88-vdW and 4.88 (7.8%) in RPBE. So rev-vdW-DF2 missed our pass mark (the same).", "Against 15 barriers of small molecules on Ru, Rh, Ir and NiAl, derived from measurements (three are those of functionals that match molecular beams, one of them RPBE), the mean absolute error was 0.41 eV (46% of the mean size) in rev-vdW-DF2, 0.50 (55%) in r²SCAN+rVV10, 0.35 (39%) in optB88-vdW and 0.16 (18%) in RPBE. On average rev-vdW-DF2 put the 7 from the gas 0.56 eV (77%) too low, the 5 splittings on the surface 0.29 eV (31%) too low and the 3 recombinations 0.28 eV (22%) too high. In rev-vdW-DF2, 29 differences between them of over 0.2 eV (0.87 on average) were 58% off, and 86% had the right sign. So rev-vdW-DF2 missed our pass mark (0.2 eV and 25%, with differences under 50% off and 85% right in sign). RPBE met it. Trends between faces are barely tested. No measured case had a halogen, a precursor or a large ligand, or was on Mo or a silicide.", "Against 9 binding energies of H, O and small molecules on Ru, Rh and Ir, derived from measurements, the mean absolute error was 0.33 eV (29% of the mean size) in rev-vdW-DF2, 0.49 (43%) in r²SCAN+rVV10, 0.33 (29%) in optB88-vdW and 0.29 (25%) in RPBE. In rev-vdW-DF2, all of them were too strong. RPBE's error is mostly that of NH₃ and two alkanes, which it binds too weakly or not at all. In rev-vdW-DF2, 7 differences between them of over 0.2 eV (0.61 on average) were 25% off, and 100% had the right sign. So rev-vdW-DF2 missed our pass mark (0.2 eV and 25%, with differences under 50% off and 85% right in sign). Trends between faces are barely tested. No measured case had a halogen, a precursor or a large ligand, or was on Mo or a compound."], "this_network": {"fragments": 27, "steps": {"with a saddle": 26, "with no saddle on their lowest proposed path": 2, "with an estimated top": 1, "dropped, since a fragment of theirs falls apart by itself": 2}, "layers": 5}, "how_steps_are_given": "Each functional's list is the reaction energy and the barrier (electronic, in eV), and log10 of the rate constant per second at 200, 300 and 400 °C. All are for the bare face, and count from reactants that lie apart, so crowding changes them. A rate is the constant times each reactant's coverage, and a landing's is for one site at its dose's pressure. The bonds and the prefactor are rev-vdW-DF2's, and the prefactor goes with the electronic barrier at 300 °C. The lists of fastest steps rank only scissions, chosen transfers and desorption, and not additions or most other reverse steps, which may be faster.", "cycle": {"simulation": "rev-vdW-DF2's at 400 °C", "outcome": "no growth of Ru, with solid RuO2 favoured", "route": "A closed route for one unit of film, which doesn't run at any useful rate. It's pieced together from the commonest steps in any of that simulation's cycles, with a preference for taking up a co-reactant and for ordinary by-products.", "net": {"reaction": "RuCl2(CO)3(g) + O3(g) → Ru(s) + 3 CO2(g) + Cl2(g)", "electronic energy, and free energy at 200, 300 and 400 °C with each gas at 1 bar, in eV": {"rev-vdW-DF2": [-6.95, -7.87, -8.07, -8.26], "r²SCAN+rVV10": [-7.14, -8.06, -8.26, -8.46], "optB88-vdW": [-6.84, -7.76, -7.96, -8.15], "RPBE": [-6.79, -7.71, -7.91, -8.11]}, "agreement": "The functionals agree on the sign at 300 °C, where they differ by up to 0.35 eV, or 4% of its mean size.", "by_other_methods": {"about": "Enthalpy at 298 K, partly from measurement. The gases and the solid's free atoms are in each method, in Gaussians, with rev-vdW-DF2's vibrations. The atoms condense by their elements' measured enthalpies of sublimation (CRC Handbook, 2000), and a compound forms from its elements in rev-vdW-DF2. It has no spin–orbit coupling, whose lowering of a heavy atom would put deposition further downhill. No rate or simulation uses it. Against the tabulated enthalpies of 12 reductions of gaseous halides and oxides by H₂, the mean absolute error was 0.46 eV (20% of the mean size) in ωB97M-V, 0.55 (23%) in ωB97M(2) and 0.35 (15%) in CCSD(T). So ωB97M-V missed our pass mark (0.5 eV and 15%). On the 26 reactions by which the slabs' methods were checked, the mean absolute error was 0.72 eV (21% of the mean size) in ωB97M-V, 0.85 (25%) in ωB97M(2) and 0.32 (9.4%) in CCSD(T). On the 3 that burn ligands, the mean absolute error was 1.68 eV (2.7% of the mean size) in ωB97M-V, 1.68 (2.7%) in ωB97M(2) and 0.32 (2.1%) in CCSD(T) (on the 1 that gave a value). No scored case had Rh or Ir.", "enthalpy_at_25_°C_eV": {"CCSD(T)": -7.31, "ωB97M-V": -8.03, "ωB97M(2)": -7.28}}}, "doses": [{"dose": "[RuCl2(CO)3]2", "sum": "RuCl2(CO)3(g) + 3 O* → Ru(s) + 3 CO2(g) + Cl2(g)", "steps": [{"step": "RuCl2(CO)3(g) → RuCl2(CO)3*", "rev-vdW-DF2": [-4.84, 0.0, 1.3, 2.9, 3.6], "r²SCAN+rVV10": [-5.38, 0.0, 0.2, 2.0, 3.1], "optB88-vdW": [-4.75, 0.0, 0.9, 2.5, 3.5], "RPBE": [-2.7, 0.0, 3.7, 3.7, 3.6]}, {"step": "RuCl2(CO)3* → RuCl2(CO)2* + CO*", "note": "In DFT further bonds parted beyond its top.", "rev-vdW-DF2": [-0.64, 0.2, 10.5, 10.9, 11.1], "r²SCAN+rVV10": [-0.75, 0.15, 11.0, 11.3, 11.5], "optB88-vdW": [-0.64, 0.2, 10.5, 10.9, 11.1], "RPBE": [-0.65, 0.19, 10.6, 11.0, 11.2], "bonds_at_the_saddle": "Ru–C 3.13 Å", "log10_prefactor": 12.7}, {"step": "RuCl2(CO)2* → RuCl2(CO)* + CO*", "rev-vdW-DF2": [0.32, 0.51, 8.2, 9.2, 9.8], "r²SCAN+rVV10": [0.33, 0.54, 7.9, 8.9, 9.6], "optB88-vdW": [0.36, 0.52, 8.2, 9.1, 9.8], "RPBE": [0.26, 0.52, 8.1, 9.1, 9.7], "bonds_at_the_saddle": "Ru–C 3.18 Å", "log10_prefactor": 13.7}, {"step": "RuCl2(CO)* → RuCl2* + CO*", "rev-vdW-DF2": [-0.4, 0.15, 11.1, 11.4, 11.7], "r²SCAN+rVV10": [-0.45, 0.12, 11.4, 11.7, 11.9], "optB88-vdW": [-0.48, 0.1, 11.7, 11.9, 12.1], "RPBE": [-0.68, 0.0, 12.7, 12.7, 12.8], "bonds_at_the_saddle": "Ru–C 2.41 Å", "log10_prefactor": 12.7}, {"step": "RuCl2* → RuCl* + Cl*", "rev-vdW-DF2": [-0.32, 0.3, 9.5, 10.0, 10.4], "r²SCAN+rVV10": [-0.29, 0.32, 9.3, 9.9, 10.3], "optB88-vdW": [-0.29, 0.33, 9.2, 9.8, 10.2], "RPBE": [-0.48, 0.38, 8.6, 9.3, 9.8], "bonds_at_the_saddle": "Ru–Cl 3.02 Å", "log10_prefactor": 12.7}, {"step": "RuCl* → Ru* + Cl*", "rev-vdW-DF2": [-0.14, 0.43, 7.8, 8.6, 9.1], "r²SCAN+rVV10": [-0.18, 0.39, 8.2, 8.9, 9.4], "optB88-vdW": [-0.07, 0.47, 7.3, 8.2, 8.8], "RPBE": [0.21, 0.77, 4.1, 5.5, 6.5], "bonds_at_the_saddle": "Ru–Cl 2.69 Å", "log10_prefactor": 12.3}, {"step": "CO* + O* → CO2*", "times": "3", "rev-vdW-DF2": [1.39, 1.67, -4.9, -1.8, 0.4], "r²SCAN+rVV10": [1.45, 1.85, -6.7, -3.3, -0.9], "optB88-vdW": [1.46, 1.68, -5.0, -1.9, 0.3], "RPBE": [1.5, 1.68, -4.9, -1.8, 0.3], "bonds_at_the_saddle": "O–C 1.69 Å", "log10_prefactor": 12.9}, {"step": "CO2* → CO2(g)", "times": "3", "rev-vdW-DF2": [0.5, 0.5, 10.9, 11.8, 12.4], "r²SCAN+rVV10": [0.74, 0.74, 8.3, 9.7, 10.6], "optB88-vdW": [0.45, 0.45, 11.4, 12.2, 12.8], "RPBE": [-0.37, 0.0, 13.0, 13.1, 13.1], "log10_prefactor": 16.2}, {"step": "2 Cl* → Cl2(g)", "note": "No minimum was found for Cl2*, whose pieces stand for it.", "rev-vdW-DF2": [5.22, 5.22, -38.9, -29.4, -22.7], "r²SCAN+rVV10": [5.78, 5.78, -44.9, -34.3, -26.9], "optB88-vdW": [5.14, 5.14, -38.1, -28.7, -22.1], "RPBE": [4.19, 4.19, -28.0, -20.4, -15.0], "log10_prefactor": 16.5}, {"step": "Ru* → Ru(s)", "reaction_energy_eV": {"rev-vdW-DF2": -1.34, "r²SCAN+rVV10": -1.37, "optB88-vdW": -1.26, "RPBE": -1.24}}]}, {"dose": "O3", "sum": "O3(g) → 3 O*", "steps": [{"step": "O3(g) → O2* + O*", "note": "No minimum was found for O3*, whose pieces stand for it.", "rev-vdW-DF2": [-5.37, 0.0, 5.1, 5.0, 5.0], "r²SCAN+rVV10": [-5.83, 0.0, 5.1, 5.0, 5.0], "optB88-vdW": [-5.46, 0.0, 5.1, 5.0, 5.0], "RPBE": [-4.38, 0.0, 5.1, 5.0, 5.0]}, {"step": "O2* → 2 O*, with no saddle by assumption", "note": "Many starts of O2* fell apart as they relaxed on the learned potential PET-MAD, so the simulation lets it split and rejoin with no saddle, beside any path that has one. DFT didn't test that.", "reaction_energy_eV": {"rev-vdW-DF2": -5.12, "r²SCAN+rVV10": -5.59, "optB88-vdW": -5.11, "RPBE": -4.73}}]}]}, "competing_reactions": {"fastest_steps_of_each_reactant_and_ligand": {"RuCl2(CO)3*": [{"step": "RuCl2(CO)3* → RuCl(CO)3* + Cl*", "note": "In DFT further bonds parted beyond its top.", "rev-vdW-DF2": [-0.9, 0.03, 12.0, 12.1, 12.1], "r²SCAN+rVV10": [-1.03, 0.02, 12.1, 12.1, 12.1], "optB88-vdW": [-0.8, 0.03, 12.0, 12.0, 12.1], "RPBE": [-0.64, 0.01, 12.2, 12.2, 12.2], "bonds_at_the_saddle": "Ru–Cl 3.18 Å", "log10_prefactor": 12.3}, {"step": "RuCl2(CO)3* → RuCl2(CO)2* + CO*", "values": "as above"}, {"step": "RuCl2(CO)3* + O* → RuCl2(CO)2* + CO2*", "note": "Its top is the highest of several saddles. In DFT further bonds parted beyond its top.", "rev-vdW-DF2": [0.75, 1.67, -5.6, -2.5, -0.3], "r²SCAN+rVV10": [0.71, 1.7, -6.0, -2.8, -0.6], "optB88-vdW": [0.82, 1.72, -6.1, -2.9, -0.7], "RPBE": [0.84, 1.81, -7.1, -3.7, -1.4], "bonds_at_the_saddle": "Ru–C 2.45 Å, C–O 1.33 Å", "log10_prefactor": 12.2}, {"step": "RuCl2(CO)3* → RuCl2(CO)3(g)", "rev-vdW-DF2": [4.84, 4.84, -33.4, -24.5, -18.3], "r²SCAN+rVV10": [5.38, 5.38, -39.2, -29.3, -22.4], "optB88-vdW": [4.75, 4.75, -32.5, -23.7, -17.6], "RPBE": [2.7, 2.7, -10.6, -5.7, -2.3], "log10_prefactor": 18.0}], "CO*": [{"step": "CO* → CO(g)", "rev-vdW-DF2": [2.03, 2.03, -5.3, -1.7, 0.8], "r²SCAN+rVV10": [2.22, 2.22, -7.3, -3.4, -0.6], "optB88-vdW": [1.99, 1.99, -4.8, -1.3, 1.1], "RPBE": [1.65, 1.65, -1.2, 1.7, 3.7], "log10_prefactor": 16.2}, {"step": "CO* → C* + O*", "rev-vdW-DF2": [-0.25, 2.03, -8.7, -5.1, -2.5], "r²SCAN+rVV10": [-0.44, 2.07, -9.1, -5.4, -2.8], "optB88-vdW": [-0.18, 2.13, -9.8, -5.9, -3.2], "RPBE": [0.21, 2.42, -12.9, -8.5, -5.4], "bonds_at_the_saddle": "C–O 1.77 Å", "log10_prefactor": 12.8}]}, "the_precursor_alone": {"about": "One dose and purge of the precursor on the clean face at 400 °C, in rev-vdW-DF2's simulation.", "gases_given_off_less_taken_up_per_nm2": {"CO(g)": 67, "RuCl2(CO)3(g)": -22, "Cl2(g)": 18, "[RuCl2(CO)3]2(g)": -0.29, "RuCl3(g)": 0.028}, "left_on_each_nm2": {"Cl*": 7.8}, "doubt": "For its gases to leave at 400 °C, the model's crowding has to weaken their binding: Cl2's by at least 2.9 eV. On a real face they may stay, or react in another way.", "one_of_its_routes": "RuCl2(CO)3(g) → Ru(s) + Cl2(g) + 3 CO(g)", "steps": [{"step": "RuCl2(CO)3(g) → RuCl2(CO)3*", "values": "as above"}, {"step": "RuCl2(CO)3* → RuCl2(CO)2* + CO*", "values": "as above"}, {"step": "RuCl2(CO)2* → RuCl2(CO)* + CO*", "values": "as above"}, {"step": "RuCl2(CO)* → RuCl2* + CO*", "values": "as above"}, {"step": "RuCl2* → RuCl* + Cl*", "values": "as above"}, {"step": "RuCl* → Ru* + Cl*", "values": "as above"}, {"step": "CO* → CO(g)", "times": "3", "values": "as above"}, {"step": "2 Cl* → Cl2(g)", "values": "as above"}, {"step": "Ru* → Ru(s)", "values": "as above"}]}, "by_thermodynamics": {"about": "Each reactant's most favourable overall reaction by itself or with the film, whatever its rate, among the calculated solids and this network's gases, by rev-vdW-DF2's free energy at 300 °C.", "[RuCl2(CO)3]2": {"reaction": "[RuCl2(CO)3]2(g) → 2 Ru(s) + 3 C(s) + 3 CO2(g) + 2 Cl2(g)", "electronic energy, and free energy at 200, 300 and 400 °C with each gas at 1 bar, in eV": {"rev-vdW-DF2": [2.17, -0.09, -0.54, -0.97], "r²SCAN+rVV10": [2.83, 0.57, 0.13, -0.3], "optB88-vdW": [2.59, 0.33, -0.11, -0.54], "RPBE": [2.49, 0.23, -0.21, -0.65]}, "agreement": "The functionals disagree on the sign at 300 °C, where they differ by up to 0.67 eV, or 271% of its mean size."}, "O3": {"reaction": "3/2 Ru(s) + O3(g) → 3/2 RuO2(s)", "electronic energy, and free energy at 200, 300 and 400 °C with each gas at 1 bar, in eV": {"rev-vdW-DF2": [-6.59, -5.51, -5.3, -5.09], "r²SCAN+rVV10": [-7.4, -6.32, -6.11, -5.9], "optB88-vdW": [-7.05, -5.96, -5.75, -5.54], "RPBE": [-5.23, -4.15, -3.94, -3.73]}, "agreement": "The functionals agree on the sign at 300 °C, where they differ by up to 2.17 eV, or 41% of its mean size."}}, "decomposition_in_the_gas": {"method": "Single points in Gaussian bases in our DFT code, on PBE0-D3(BJ) structures, for the single steps that a search with the learned potential OrbMol-v2 found likeliest. Saddles have transition-state theory's rates, and bonds that break without one a ceiling, from rejoining at every collision. The rates are for 10 Pa of the vapour in 100 Pa of N2, and are forward ones alone, so less is lost where the products rejoin. Surfaces, chains and routes of several steps aren't counted, and can be far faster. Against 5 measured rates of silanes' and aluminium alkyls' eliminations at high pressure, the rates were off by a mean factor of 18.1 in ωB97M-V, 19.8 in PBE0-D3(BJ) and 86.0 in r²SCAN-D4. As free-energy barriers, in ωB97M-V, 8 differences between them of over 0.2 eV (0.68 on average) were 29% off, and 100% had the right sign. So ωB97M-V missed our pass mark (tenfold, with differences under 50% off and 85% right in sign). No transition metal's rate was checked, nor the slowing at low pressure. These rates aren't in the simulation.", "[RuCl2(CO)3]2": {"fastest_at_400_°C": "Ru2Cl4(CO)6 → Ru2Cl4(CO)5 + CO", "doubts": ["Some of these results are doubtful; see the notes after them."], "log10 of a ceiling on the calculated channels' forward rate per second at 200, 300 and 400 °C": {"ωB97M-V": [6.9, 6.8, 6.8], "PBE0-D3(BJ)": [6.9, 6.8, 6.4], "r²SCAN-D4": [6.8, 6.8, 6.2], "ωB97M(2)": [6.9, 6.8, 6.8], "CCSD(T)": [6.9, 6.8, 6.8]}, "note": "The rate also counts the bridged molecule's own channels, which fade as it splits, so it can fall with temperature.", "notes_on_the_results": {"doubts": ["The splitting of Ru2Cl4(CO)6 isn't counted as decomposition. In ωB97M-V, under 0.1% of the formula units in 10 Pa are single RuCl2(CO)3 at 100 °C, and 6.03% at 400 °C. The total lacks their reactions with each other, and the oligomers' own channels, but for a neutral ligand's loss."]}}, "O3": {"fastest_at_400_°C": "O3 → O2 + O", "log10 of a ceiling on the calculated channels' forward rate per second at 200, 300 and 400 °C": {"ωB97M-V": [0.5, 1.8, 2.7], "PBE0-D3(BJ)": [0.5, 1.8, 2.7], "r²SCAN-D4": [-1.4, 0.2, 1.4], "ωB97M(2)": [0.3, 1.6, 2.5], "CCSD(T)": [-1.6, 0.1, 1.3]}}}}, "simulated_growth": {"about": "Simulated every 25 °C. Growth is the metal's atoms a nm² in the last cycle, and counts from 0.15. It's unlimited, as in chemical vapour deposition, if it's over 30 or if a dose of the precursor by itself still deposits over a quarter as much after 200 to 1,900 s of it, on the shared steps, which lack any traps or routes that this cycle's add. That deposit may then still be changing, by tenfold or more. What one reactant deposits otherwise is named at about that share, and etching is a net loss of the metal. Such rates assume an endless supply of gas. Self-limited growth needn't be saturated, since the cycle may clear the residues that stop a reactant by itself. A window is where growth is self-limited, the metal's share of the deposit is within 9 at.% of the film's, the precursor doesn't go on depositing with its residues, and no foreign solid is named. One is named only if it's favoured at the end of every dose (in unlimited growth, of the precursor's), among the elements and the incomplete set of compounds, nearly all binary, that were calculated. The face also has to hold over one atom a nm² of each of its foreign elements, even if only in whole ligands, so a solid may be favoured within a window too. Of several, the one that gains most for each of its atoms is named, though another may be more stable. All four functionals put every checked deposition from a halide, a carbonyl or RuO4 too far uphill, by about half of its enthalpy's mean size, so a lack of growth, or etching, may be false even where they agree.", "doubt": "The precursor's carbon has no sink in the model's main runs, so any that stays shuts the face, and limits the growth by assumption. A lack of deposition by the precursor alone, or a window's upper end, is therefore no sign that it's stable. In the other limit, if its carbon can also become graphite with no barrier, which may be too easy, the precursor alone first goes on depositing at 300 °C in rev-vdW-DF2. Only bare C atoms and chains become graphite, so any other fragments can jam the face, and delay that by over 100 K. RuCl3 (which is assumed to be as volatile as RuI3) leaves as fast as its vapour pressure in the model allows at 425 to 475 °C in rev-vdW-DF2; 375 to 550 °C in r²SCAN+rVV10; 425 to 525 °C in optB88-vdW. That rate is an upper bound, and the pressure can be several powers of ten off, so any etching, onset or end of growth there is unsure. Up to 400 °C the film is etched as RuO4 in only some functionals (350 to 400 °C in RPBE), so that may be their error.", "rev-vdW-DF2": {"outcomes": {"50 to 525 °C": "no growth of Ru, with solid RuO2 favoured", "550 to 650 °C": "unlimited growth"}, "°C": [100, 150, 200, 250, 300, 350, 400], "Ru in a cycle": [0, 0, 0, 0, 0, 0, 0], "Ru from the precursor alone, with no sink for its carbon": [0, 0, 0, 0.019, 0.3, 2.7, 18], "Ru from the precursor alone, if its residues can form solids, and its carbon graphite, with no barrier": [0, 0, 0, 0.019, 0.3, 2.7, 18], "C left in broken ligands by its first dose": [0, 0, 0, 0, 0, 0, 0], "at_400_°C_where_the_cycles_give_no_growth": {"left_on_each_nm2": {"O*": 16}}}, "r²SCAN+rVV10": {"outcomes": {"50 to 575 °C": "no growth of Ru, with solid RuO2 favoured", "600 °C": "etching, with solid RuO2 favoured", "625 to 650 °C": "unlimited growth, with solid RuO2 favoured"}, "°C": [100, 150, 200, 250, 300, 350, 400], "Ru in a cycle": [0, 0, 0, 0, 0, 0, 0], "Ru from the precursor alone, with no sink for its carbon": [0, 0, 0, 0, 0.011, 0.17, 1.4], "Ru from the precursor alone, if its residues can form solids, and its carbon graphite, with no barrier": [0, 0, 0, 0, 0.011, 0.17, 1.4], "C left in broken ligands by its first dose": [0, 0, 0, 0, 0, 0, 0], "at_400_°C_where_the_cycles_give_no_growth": {"left_on_each_nm2": {"O*": 16}}}, "optB88-vdW": {"outcomes": {"50 to 500 °C": "no growth of Ru, with solid RuO2 favoured", "525 °C": "unlimited growth, with solid RuO2 favoured", "550 to 650 °C": "unlimited growth"}, "°C": [100, 150, 200, 250, 300, 350, 400], "Ru in a cycle": [0, 0, 0, 0, 0, 0, 0], "Ru from the precursor alone, with no sink for its carbon": [0, 0, 0, 0.0072, 0.14, 1.5, 12], "Ru from the precursor alone, if its residues can form solids, and its carbon graphite, with no barrier": [0, 0, 0, 0.0072, 0.14, 1.5, 12], "C left in broken ligands by its first dose": [0, 0, 0, 0, 0, 0, 0], "at_400_°C_where_the_cycles_give_no_growth": {"left_on_each_nm2": {"O*": 16}}}, "RPBE": {"outcomes": {"50 to 325 °C": "no growth of Ru, with solid RuO2 favoured", "350 to 425 °C": "etching", "450 °C": "no growth of Ru", "475 to 600 °C": "unlimited growth", "625 to 650 °C": "etching"}, "°C": [100, 150, 200, 250, 300, 350, 400], "Ru in a cycle": [0, 0, 0, 0, 0, -1.0, -0.99], "Ru from the precursor alone, with no sink for its carbon": [0, 0, 0, 0, 0.038, 0.3, 1.9], "Ru from the precursor alone, if its residues can form solids, and its carbon graphite, with no barrier": [0, 0, 0, 0, 0.038, 0.3, 1.9], "C left in broken ligands by its first dose": [0, 0, 0, 0, 0, 0, 0], "at_325_°C_where_the_cycles_give_no_growth": {"left_on_each_nm2": {"O*": 14}}}, "rev-vdW-DF2, if every adsorbate crowds every other": {"50 to 525 °C": "no growth of Ru, with solid RuO2 favoured", "550 to 650 °C": "unlimited growth"}, "rev-vdW-DF2, if a metal atom can join or leave the film with one halogen, as at a kink": {"50 to 525 °C": "no growth of Ru, with solid RuO2 favoured", "550 to 650 °C": "unlimited growth"}}, "one_simulated_cycle": {"about": "Cycle 3 of rev-vdW-DF2's simulation at 400 °C, on each nm². Only the largest amounts are given.", "doses": [{"dose": "[RuCl2(CO)3]2", "gases_given_off_less_taken_up": {"O2(g)": 0.032}, "left_after_its_purge": {"O*": 16}}, {"dose": "O3", "gases_given_off_less_taken_up": {"O2(g)": 22000000, "O3(g)": -15000000}, "left_after_its_purge": {"O*": 16}}]}, "simulated_window_up_to_400_°C": {"rev-vdW-DF2": "none", "r²SCAN+rVV10": "none", "optB88-vdW": "none", "RPBE": "none", "agreement": "No functional has one.", "rev-vdW-DF2, if every adsorbate crowds every other": "none", "rev-vdW-DF2, if a metal atom can join or leave the film with one halogen, as at a kink": "none"}}